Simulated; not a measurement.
{"formula": "Mg14NiFeO16", "space_group": "Pmmm", "property": "magnetic ordering temperature, exchange couplings and magnons", "method": {"name": "r²SCAN linear response, with a classical Monte Carlo", "program": "The DFT code and UppASD 6.0.2", "known_error": "On insulators it came within a fifth of the measured ordering temperature for 10 of 16 in our first test, but within a quarter for only 3 of 11 in a second, where it gave 0.5 to 5 times the measured one."}, "notes": ["The spins are turned slightly, with all the electrons free to relax, and the energy is mapped on E = −Σ J e·e over pairs of unit vectors, so a positive J favours parallel spins.", "The magnons are from linear spin-wave theory without anisotropy.", "The response is on a k-mesh of 36 points, with 652 empty bands and a smearing of 0.05 eV.", "The response leaves out the U with which the crystal was relaxed.", "The Curie–Weiss temperature is much rougher than an ordering temperature, and can have the wrong sign where couplings compete.", "A coupling's neighbours are the number of such pairs that an atom of its first site has, on average.", "For Cr, Mn, Fe and Ni, r²SCAN's couplings are about 1.1 to 1.7 times too strong (judging by Alaei et al., arXiv:2504.15764). Classical spins order too low, which partly hides that in the temperature.", "The remaining notes are on the crystal's structure and ground state.", "In our tests on oxides, the gap in r²SCAN with a U missed measured ones by 0.5 eV on average, and was about as often too wide as too narrow.", "r²SCAN+U can choose the wrong magnetic order, or give one to a crystal that really has none."], "caution": "Some of these results are doubtful; see the notes after them.", "structure": {"cell": {"a": 4.197, "b": 8.441, "c": 8.437}, "sites": [["Mg", "1a", 0, 0, 0], ["Mg", "1e", 0, 0.5, 0], ["Mg", "2o", 0.5, 0.2494, 0], ["Mg", "2p", 0.5, 0.2463, 0.5], ["Mg", "2s", 0.5, 0, 0.2509], ["Mg", "2t", 0.5, 0.5, 0.2477], ["Mg", "4u", 0, 0.2495, 0.2508], ["Ni", "1c", 0, 0, 0.5], ["Fe", "1g", 0, 0.5, 0.5], ["O", "1b", 0.5, 0, 0], ["O", "1d", 0.5, 0, 0.5], ["O", "1f", 0.5, 0.5, 0], ["O", "1h", 0.5, 0.5, 0.5], ["O", "2m", 0, 0.2491, 0], ["O", "2n", 0, 0.2452, 0.5], ["O", "2q", 0, 0, 0.2484], ["O", "2r", 0, 0.5, 0.2443], ["O", "4v", 0.5, 0.2502, 0.251]], "relaxed_in": "r²SCAN+U (U = 2.4 eV on Ni and 2.5 eV on Fe)", "starting_structure": "a calculated one from the Materials Project"}, "values": {"neel_temperature_K": 175, "mean_field_temperature_K": 413, "curie_weiss_temperature_K": -346, "model_keeps_the_order": true, "magnon_bandwidth_meV": 123, "fastest_magnon_speed_km_per_s": 31, "slowest_magnon_speed_km_per_s": 0.49, "mean_spins_with_what_they_induce_μB": {"Ni": 1.87, "Fe": 3.88}, "chief_couplings": [{"pair": "Ni–Ni", "distance_Å": 4.2, "neighbours": 2, "spins": "opposed", "J_meV": -30.2}, {"pair": "Ni–Ni", "distance_Å": 8.44, "neighbours": 2, "spins": "parallel", "J_meV": 0.9}, {"pair": "Ni–Ni", "distance_Å": 8.44, "neighbours": 2, "spins": "opposed", "J_meV": 0.0}, {"pair": "Fe–Fe", "distance_Å": 4.2, "neighbours": 2, "spins": "opposed", "J_meV": -25.5}, {"pair": "Ni–Fe", "distance_Å": 4.22, "neighbours": 2, "spins": "opposed", "J_meV": -24.4}]}, "ground_state": {"method": "r²SCAN+U", "program": "dft", "energy_above_hull_meV_per_atom": 9, "magnetic_order": "antiferromagnetic"}, "notes_on_the_results": {"notes": ["In this calculation it is an insulator.", "All of one atom's couplings add up to: Ni +112, Fe +101 meV. In such a sum each counts as positive where it favours this order. The model fades them out between 7 and 14 Å, and each sum is of the faded ones, though the chief couplings are given whole. In the model, parallel spins lie 104 meV per spin above this order, with the structure held.", "In the model this order is stable against every small turn, so no spiral, canting or other order lies lower.", "In one direction its order has next to no stiffness, since its layers or chains are hardly coupled or since couplings cancel, and a lone layer or chain of such spins never quite orders. So the Monte Carlo's figure is only an estimate: the temperature at which the order spreads across the finite sample that was simulated, or across one of its layers. Whether and where the real crystal orders would depend on its anisotropy and on quantum fluctuations, which are left out.", "With the same couplings, quantum spins that all had one S would have mean-field and Curie–Weiss temperatures (S + 1)/S times as large as these classical ones. But the model's moments differ in size, and if the real spins do too, no such factor holds.", "The remaining notes are on the crystal's structure and ground state.", "The lowest calculated mixture of competing phases rests on the fitted energy of Ni, with which that metal's compounds are usually off by 0.1 eV for each of its atoms, and seldom by over 0.3. Alloys and other metal-rich compounds of Ni are left out in r²SCAN+U, and one of them might lower the mixture."]}, "run_times": {"this_property": ["r²SCAN single point (64 atoms, 36 k-points, spin-polarised, light settings): 53 s on 16 vCPUs (AMD EPYC).", "r²SCAN single point with exchange couplings (64 atoms, 36 k-points, spin-polarised): 13 min on 32 vCPUs (AMD EPYC).", "UppASD, classical Heisenberg Monte Carlo temperature scan with the model's ground state and spin waves (4 spins and 156 couplings per cell, supercells of some thousands of spins): 45 s on 16 vCPUs (AMD EPYC).", "Together these used 7.1 vCPU-hours."]}}